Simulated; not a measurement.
{"formula": "CuAlCr4S8", "space_group": "F-43m", "property": "dielectric response", "method": {"name": "r²SCAN finite displacements for the vibrations and the Born charges, by forces and Berry phases, and HSE06 perturbation theory for the electronic permittivity, at 0 K, in its magnetic order and averaged over that order's domains", "program": "dft", "known_error": "In our tests of this method on magnetic insulators in which HSE06 gave a value, most of them with a U, the electronic permittivity was typically 5% from the measured one (12 crystals, whose mean errors reached 10%), and the static one typically 7% (15, many measured at room temperature, whose mean errors reached 21%)."}, "notes": ["Perturbation theory here doesn't take r²SCAN with spin, so the electronic permittivity is HSE06's, on the same structure.", "The indices and the reflectance, at normal incidence, hold well below the gap and above the vibrations, and the polarisability is by Clausius and Mossotti's relation.", "Tensors have x along a and y in the plane of a and b, and a Born tensor is that of the atom at its site's listed position, with a row for each direction of the field. An element's sites are numbered in the structure's order.", "The listed frequencies are harmonic, at Γ and transverse, with each degenerate set given once. Stability away from Γ wasn't calculated.", "The static permittivity is for a cell that keeps its shape, so it leaves out any part from a piezoelectric strain.", "The remaining notes are on the crystal's structure and ground state.", "r²SCAN can choose the wrong magnetic order, or give one to a crystal that really has none."], "caution": "Some of these results are doubtful; see the notes after them.", "structure": {"cell": {"a": 9.936}, "sites": [["Cu", "4a", 0, 0, 0], ["Al", "4c", 0.25, 0.25, 0.25], ["Cr", "16e", 0.6281, 0.6281, 0.6281], ["S", "16e", 0.3819, 0.3819, 0.3819], ["S", "16e", 0.8667, 0.8667, 0.8667]], "relaxed_in": "r²SCAN", "starting_structure": "a calculated one from the Materials Project"}, "values": {"static_permittivity": 10.1, "electronic_permittivity": 7.85, "ionic_permittivity": 2.22, "refractive_index": 2.8, "principal_refractive_indices": [2.802, 2.802, 2.802], "birefringence": 0.0, "reflectance_below_the_gap": 0.225, "electronic_polarisability_Å3_per_formula_unit": 40.7, "static_permittivity_tensor": [[10.1, 0, 0], [0, 10.1, 0], [0, 0, 10.1]], "electronic_permittivity_tensor": [[7.85, 0, 0], [0, 7.85, 0], [0, 0, 7.85]], "born_charges_e": [{"site": "Cu", "mean": 0.5}, {"site": "Al", "mean": 3.1}, {"site": "Cr", "mean": 2.21, "tensor": [[2.21, 0.5, 0.5], [0.5, 2.21, 0.5], [0.5, 0.5, 2.21]]}, {"site": "S1", "mean": -1.93, "tensor": [[-1.93, -0.19, -0.19], [-0.19, -1.93, -0.19], [-0.19, -0.19, -1.93]]}, {"site": "S2", "mean": -1.18, "tensor": [[-1.18, 0.21, 0.21], [0.21, -1.18, 0.21], [0.21, 0.21, -1.18]]}], "infrared_active_frequencies_cm-1": [123, 173, 249, 311, 334, 370, 428], "permittivity_that_each_adds": [0.03, 0.01, 0.06, 0.41, 0.93, 0.02, 0.74], "other_optical_frequencies_cm-1": [141, 204, 239, 252, 292, 311, 316, 383, 396], "highest_polar_longitudinal_frequency_cm-1": 452}, "ground_state": {"method": "r²SCAN", "program": "dft", "energy_above_hull_meV_per_atom": 0, "magnetic_order": "antiferromagnetic"}, "notes_on_the_results": {"notes": ["Of the 2.22 that the ions add to the mean permittivity, 0.93 comes from the vibration at 334 cm⁻¹ (kinetic energy 57% S and 42% Cr), 0.74 from that at 428 cm⁻¹ (51% Al and 49% S) and 0.41 from that at 311 cm⁻¹ (79% S and 14% Cr). The polar vibrations' mean frequency, weighted by what each adds and taken over inverse squares, is 349 cm⁻¹. That leaves out those under 249 cm⁻¹, which together add only 0.05.", "The lowest optical vibration's kinetic energy is 75% Cu, 14% S and 11% Cr, and the highest one's 51% Al and 49% S.", "Where the gap without exact exchange is narrow or closed, as it is here, HSE06's electronic permittivity can be far off.", "For comparison, the crystal was relaxed again and calculated wholly in PBEsol, with a U of 2.8 eV on Cr. Its volume there is 1.2% smaller. Its gap on the k-mesh is then 1.10 eV. That gives a mean electronic permittivity of 10.44 and a static one of 12.2, with the lowest vibration at 124 cm⁻¹. That relaxation, and any run in PBEsol with phonons or Berry phases, count in this record's times, but not in its values.", "The remaining notes are on the crystal's structure and ground state.", "Without a U, the gap in r²SCAN of a compound with moments on an open d shell can be several times too narrow."]}, "run_times": {"this_property": ["r²SCAN finite-difference Γ-point phonons with their ground state (28 atoms, 64 k-points, spin-polarised): 11 min on 16 vCPUs (AMD EPYC).", "r²SCAN single point with Berry-phase polarisation, 17 runs (28 atoms, 144 k-points, spin-polarised): 32 s to 3.0 min each on 16 vCPUs, summing to 24 min.", "HSE06 single point (28 atoms, 3×3×3 k-mesh, spin-polarised): 75 s on 16 vCPUs (AMD EPYC).", "HSE06 DFPT permittivity and Born charges with their ground state (28 atoms, 3×3×3 k-mesh, further k-points of its own for the field's response, spin-polarised): 29 min on 32 vCPUs (Intel Xeon).", "PBEsol+U single point (28 atoms, 36 k-points, spin-polarised): 36 s on 4 vCPUs (AMD EPYC).", "PBEsol+U single point (28 atoms, 96 k-points, spin-polarised): 22 s on 16 vCPUs (AMD EPYC).", "PBEsol+U relaxation (28 atoms, 36 k-points, spin-polarised, 5 steps): 15 s on 16 vCPUs (AMD EPYC).", "PBEsol+U single point with band energies, 4 runs (28 atoms, 96 k-points, spin-polarised): from 21 s (bands at 6 k-points) to 44 s (bands at 34 k-points) on 16 vCPUs (AMD EPYC), summing to 2.1 min.", "PBEsol+U DFPT Γ-point phonons, permittivity and Born charges with their ground state (28 atoms, 64 k-points, further k-points of its own for the field's response, spin-polarised): 5.6 min on 16 vCPUs (AMD EPYC).", "Together these used 28 vCPU-hours."]}}